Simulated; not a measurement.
{"formula": "C10H20N2O6", "space_group": "P2_1/c", "property": "effective masses", "method": {"name": "r²SCAN+rVV10 without spin–orbit coupling or phonons, as the bare bands' conductivity masses, averaged over each edge's carriers at 300 K", "program": "The DFT code and BoltzTraP2 26.3.1"}, "notes": ["A carrier's mass is the harmonic mean over directions.", "The distance to the next band is the least at one k-point, among the states within 0.1 eV of the edge.", "A density-of-states mass gives the effective density of states at 300 K, and can lie under the conductivity mass where a band isn't parabolic.", "Values are capped at 50 mₑ. A heavier mass is only rough, and the interpolation's noise can make it far too light.", "Coordinates of k are in the reciprocal axes of the conventional cell.", "The remaining notes are on the crystal's structure and ground state.", "In a crystal of molecules, the gap in r²SCAN+rVV10 was typically 35 to 45% narrower than by G₀W₀ in our tests."], "structure": {"cell": {"a": 9.621, "b": 6.396, "c": 10.632, "beta": 101.9}, "sites": [["C", "4e", 0.0497, 0.0826, 0.4777], ["C", "4e", 0.1869, 0.6218, 0.3988], ["C", "4e", 0.2899, 0.7162, 0.8683], ["C", "4e", 0.339, 0.1477, 0.8344], ["C", "4e", 0.4362, 0.5251, 0.3075], ["H", "4e", 0.0783, 0.6803, 0.3768], ["H", "4e", 0.1232, 0.1835, 0.8404], ["H", "4e", 0.1541, 0.0299, 0.7218], ["H", "4e", 0.2143, 0.5729, 0.4994], ["H", "4e", 0.2542, 0.6645, 0.768], ["H", "4e", 0.2939, 0.5815, 0.9317], ["H", "4e", 0.3366, 0.2251, 0.266], ["H", "4e", 0.3721, 0.2054, 0.9326], ["H", "4e", 0.4073, 0.5702, 0.2054], ["H", "4e", 0.454, 0.5293, 0.6716], ["O", "4e", 0.0123, 0.1434, 0.3626], ["O", "4e", 0.1573, 0.1414, 0.5565], ["O", "4e", 0.4305, 0.7025, 0.387], ["N", "4e", 0.1927, 0.0654, 0.8183]], "relaxed_in": "r²SCAN+rVV10", "starting_structure": "a measured one from the Crystallography Open Database"}, "values": {"electron_mass_mₑ": 26, "electron_masses_by_direction_mₑ": {"along b": 9.2, "at 7° from c": "over 50", "at 7° from the normal to the bc plane": "over 50"}, "electron_density_of_states_mass_mₑ": 20, "effective_density_of_conduction_states_at_300_K_per_cm3": 2.3e+21, "conduction_bottom_at": "zone-boundary point k = (0.5, 0.5, −0.5)", "distance_to_the_next_conduction_band_eV": 0.0, "hole_mass_mₑ": "over 50", "hole_masses_by_direction_mₑ": {"along b": 48, "along c": "over 50", "normal to the bc plane": "over 50"}, "hole_density_of_states_mass_mₑ": 26, "effective_density_of_valence_states_at_300_K_per_cm3": 3.3e+21, "valence_top_at": "near k = (0.47, 0.37, 0.05)", "distance_to_the_next_valence_band_eV": 0.0}, "ground_state": {"method": "r²SCAN+rVV10", "program": "dft", "energy_above_hull_meV_per_atom": 166, "magnetic_order": "none"}, "notes_on_the_results": {"notes": ["The conduction band comes within 0.02 eV of its bottom at a point near k = (0.47, 0.37, 0.05) too.", "Electrons, whose edge lies at the zone-boundary point k = (0.5, 0.5, −0.5): 9.22 mₑ along b, 150 at 7° from c and 460 at 7° from the normal to the bc plane, with a harmonic mean of 25.5. Their band comes within 0.02 eV of that edge at a point near k = (0.47, 0.37, 0.05), where the gap counts as direct. Their density-of-states mass, with all bands and valleys, is 20.1 mₑ. Two bands meet at the edge, to within 5 meV.", "Holes, whose edge lies at a point near k = (0.47, 0.37, 0.05): 48.2 mₑ along b, 110 along c and 650 normal to the bc plane, with a harmonic mean of 97. Their density-of-states mass, with all bands and valleys, is 25.8 mₑ. At the edge's own wavevector, the next band lies 0.02 eV lower. Among the states within 0.1 eV of the edge, that vertical distance falls to zero."], "on_the_method": {"known_error": "We have no test on crystals of molecules or on bands as narrow as its electrons' and holes', whose masses depend strongly on the functional, and whose real carriers often hop as small polarons."}}, "run_times": {"this_property": ["r²SCAN+rVV10 single point with band energies, 5 runs (76 atoms, 18 k-points): from 6 s (bands at 2 k-points) to 52 s (bands at 320 k-points) on 16 vCPUs, summing to 2.5 min.", "BoltzTraP2, band interpolation and Boltzmann transport (76 atoms, 6 bands, 70 irreducible k-points): 4 s on 4 vCPUs (AMD EPYC).", "Together these used 41 vCPU-minutes."]}}